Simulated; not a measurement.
{"material": "amorphous Be₁O₀.₆₁N₀.₂₆ on monolayer WSe₂", "family": "amorphous insulators on monolayer channels", "design": {"channel": "WSe2", "host": "Be", "guest": null, "share": 0.1, "nitrogen": 0.3}, "what": "one periodic stack of amorphous Be₁O₀.₆₁N₀.₂₆ and monolayer WSe₂, with two interfaces", "formula": "Be103W12H8N28O65Se24", "method": "A stack is periodic, with one perfect trigonal prismatic sheet of 12 formula units between the two faces of a film of the insulator. The film was melted and quenched alone by the learned potential PET-MAD, with every mass set to 25 u, and four hydrogens on each face, which extra anions balance (two H₂O in an oxide). Restraints kept it within 21 Å, the anions apart, and each hydrogen on an anion near its face. That potential, with D3's dispersion, laid the sheet on the film and set the stack's height. Then r²SCAN+rVV10 relaxed its atoms for up to about eight steps at Γ, and r²SCAN at one other k-point lined up the sheet and the film's middle by the potentials at their atoms. The insulator's edges are medians over 6 cells of the glass alone, which PET-MAD quenched and r²SCAN relaxed. They are from PBE0 with 1/ε∞ of exact exchange, in one snapshot of PET-MAD's zero-point and 300 K vibrations. The sheet is cut from the 2H crystal, as r²SCAN+rVV10 relaxes that. Its edges are the free sheet's in HSE06, each moved as spin–orbit coupling moves r²SCAN's. The code is our DFT code, but for the crystal, the spin–orbit shifts and the glass's ε∞, which are VASP's.", "check_against_measurements": {"summary": "This method failed its check, against 20 barriers for holes by photoemission on MoS₂ and WS₂ of one or more layers. A change of insulator was 1.31 eV off (root mean square), where 0.5 was allowed and predicting no change gives 1.28. The values were 1.0 eV off, and the worst, one each of TiO₂ and ZnO, 2.5 eV. Three changes of channel on silica were 0.95 eV off, against 0.57. Six conduction edges by internal photoemission were from 0.4 eV too low to 1.4 eV too high. These figures are from before hydrogen was tethered to the anions in the melt. The channel's gap, which the barrier for electrons subtracts, is unchecked, as are the density, the permittivity and the bonds.", "properties": {}}, "caveats": ["The barriers rest on the dipoles of the film's faces, which the potential and the assumed amount of hydrogen set, and the standard errors leave that out. The potential feels no long-range field, and nothing keeps a film unpolarised. So a stack's barriers are for the film's middle, between faces whose own can differ by 2 eV. An insulator that is grown on a sheet may meet it quite differently, and its screening of the sheet's gap isn't included.", "A stack has a gap if r²SCAN gives it over 0.3 eV at its one k-point. The others are averaged in, and the mean is unsound if they are the majority.", "By our own rule, a cell is partly crystallised if its cations' strongest Bragg peak is over half a perfect crystal's. Glassy ones have 0.15 to 0.4 of it, and some lie between.", "The hybrid's gaps of these glasses can miss those of real films by about 2 eV either way. Silica's is 9.9 eV against a measured 8.9 (Afanas'ev and Stesmans, 2000).", "The quick quench leaves defects in some films, such as molecules of water, or silicon with under four anions."], "this_stack": {"electron_barrier_ev": 3.488, "hole_barrier_ev": 1.334, "r2scan_gap_at_one_k_point_ev": 1.058}, "mean_of_all_stacks": {"electron_barrier_ev": 3.007, "hole_barrier_ev": 1.815, "percent_with_a_gap": 100.0}, "partly_crystallised": false, "strongest_bragg_peak_of_the_cations": 0.134, "closest_pair_across_without_hydrogen": {"atoms": "Se–O", "angstrom": 3.13}, "hydrogens_on_no_anion": 0, "oxygens_with_two_or_more_hydrogens": 0, "quench_ps": 15.0, "structure_from_learned_potential": {"lattice_angstrom": [[11.424, 0.0, 0.0], [-5.712, 9.894, 0.0], [0.0, 0.0, 25.067]], "sites_fractional": [["W", 0.2094, 0.6879, 0.074], ["Se", 0.8737, 0.3541, 0.0057], ["Se", 0.8739, 0.3544, 0.1394], ["W", 0.3742, 0.0217, 0.074], ["Se", 0.0435, 0.6904, 0.0088], ["Se", 0.0412, 0.6878, 0.1386], ["W", 0.207, 0.1878, 0.0737], ["Se", 0.8745, 0.8551, 0.0076], ["Se", 0.8728, 0.8539, 0.1405], ["W", 0.3731, 0.521, 0.0731], ["Se", 0.0401, 0.1868, 0.0072], ["Se", 0.0401, 0.1885, 0.1399], ["W", 0.5404, 0.8546, 0.0739], ["Se", 0.2067, 0.5212, 0.0066], ["Se", 0.2063, 0.5196, 0.1397], ["W", 0.541, 0.3539, 0.0726], ["Se", 0.208, 0.0221, 0.0078], ["Se", 0.2079, 0.0224, 0.1409], ["W", 0.7074, 0.6882, 0.0734], ["Se", 0.3732, 0.354, 0.0067], ["Se", 0.3755, 0.3552, 0.1388], ["W", 0.8734, 0.021, 0.0739], ["Se", 0.5406, 0.688, 0.0072], ["Se", 0.5397, 0.6869, 0.1397], ["W", 0.7076, 0.188, 0.0729], ["Se", 0.3742, 0.855, 0.0078], ["Se", 0.3742, 0.8549, 0.1406], ["W", 0.8737, 0.5199, 0.0727], ["Se", 0.5399, 0.1866, 0.0065], ["Se", 0.5421, 0.1886, 0.1395], ["W", 0.0413, 0.8571, 0.0742], ["Se", 0.7078, 0.5221, 0.0063], ["Se", 0.708, 0.5205, 0.1386], ["W", 0.0398, 0.3542, 0.0729], ["Se", 0.7071, 0.0201, 0.0071], ["Se", 0.7067, 0.0216, 0.1401], ["Be", 0.0096, 0.8591, 0.443], ["Be", 0.4099, 0.812, 0.3814], ["Be", 0.0326, 0.3091, 0.4829], ["Be", 0.8279, 0.5058, 0.8439], ["O", 0.9887, 0.9988, 0.5685], ["O", 0.5723, 0.5518, 0.5904], ["O", 0.0483, 0.5316, 0.6574], ["Be", 0.8713, 0.1745, 0.7182], ["N", 0.4264, 0.3704, 0.7917], ["O", 0.4969, 0.3052, 0.542], ["Be", 0.0207, 0.5865, 0.2937], ["O", 0.8328, 0.3752, 0.8285], ["Be", 0.6486, 0.469, 0.6868], ["Be", 0.5019, 0.588, 0.6343], ["Be", 0.2776, 0.9136, 0.456], ["O", 0.6133, 0.3231, 0.7595], ["N", 0.2193, 0.2529, 0.7065], ["N", 0.3999, 0.4637, 0.4173], ["Be", 0.1291, 0.0134, 0.559], ["N", 0.3445, 0.4121, 0.2659], ["O", 0.4449, 0.271, 0.379], ["Be", 0.6494, 0.6333, 0.2854], ["O", 0.9184, 0.0156, 0.3642], ["O", 0.7686, 0.9093, 0.6167], ["N", 0.3722, 0.1308, 0.7505], ["Be", 0.9262, 0.7559, 0.8871], ["O", 0.0507, 0.1974, 0.5094], ["Be", 0.5842, 0.2456, 0.2737], ["O", 0.1837, 0.203, 0.3876], ["Be", 0.3941, 0.5753, 0.2627], ["Be", 0.3891, 0.1137, 0.3002], ["N", 0.1161, 0.8084, 0.4608], ["O", 0.106, 0.5283, 0.8511], ["O", 0.9365, 0.1138, 0.7678], ["Be", 0.3404, 0.211, 0.8034], ["Be", 0.1363, 0.6256, 0.606], ["Be", 0.8004, 0.6194, 0.7604], ["Be", 0.8797, 0.5385, 0.5269], ["N", 0.2802, 0.4875, 0.7875], ["O", 0.582, 0.1447, 0.6734], ["Be", 0.4765, 0.1509, 0.3765], ["Be", 0.2248, 0.8961, 0.6254], ["O", 0.6997, 0.661, 0.4998], ["O", 0.0302, 0.2977, 0.8424], ["Be", 0.1658, 0.8932, 0.3314], ["Be", 0.4022, 0.858, 0.6513], ["O", 0.7288, 0.0166, 0.7088], ["Be", 0.2913, 0.1653, 0.3727], ["N", 0.7671, 0.1298, 0.3143], ["N", 0.8627, 0.551, 0.4642], ["Be", 0.8299, 0.9868, 0.6722], ["N", 0.3106, 0.6445, 0.3871], ["Be", 0.2033, 0.2613, 0.5374], ["Be", 0.9075, 0.4398, 0.6834], ["Be", 0.2189, 0.0111, 0.7797], ["Be", 0.0998, 0.7463, 0.7614], ["Be", 0.7528, 0.606, 0.456], ["Be", 0.1801, 0.5226, 0.4172], ["Be", 0.0506, 0.4967, 0.5417], ["Be", 0.6947, 0.7291, 0.6991], ["Be", 0.5947, 0.425, 0.7955], ["O", 0.4845, 0.8014, 0.8886], ["Be", 0.68, 0.7802, 0.4811], ["Be", 0.802, 0.55, 0.6177], ["N", 0.2895, 0.0331, 0.348], ["N", 0.622, 0.1107, 0.7839], ["Be", 0.9606, 0.8615, 0.7324], ["N", 0.8542, 0.7147, 0.6013], ["O", 0.3406, 0.6738, 0.2602], ["Be", 0.4989, 0.8809, 0.5504], ["O", 0.6959, 0.6049, 0.7172], ["Be", 0.8209, 0.2487, 0.5511], ["O", 0.4292, 0.9243, 0.7113], ["Be", 0.9663, 0.3895, 0.8442], ["Be", 0.2431, 0.4307, 0.595], ["O", 0.5718, 0.9716, 0.4974], ["O", 0.776, 0.102, 0.4224], ["O", 0.1341, 0.8799, 0.5725], ["Be", 0.8244, 0.0769, 0.3669], ["O", 0.371, 0.0421, 0.4911], ["O", 0.8275, 0.8691, 0.7184], ["O", 0.1369, 0.3807, 0.4368], ["Be", 0.712, 0.2924, 0.6865], ["O", 0.5505, 0.7492, 0.4417], ["Be", 0.9177, 0.4408, 0.456], ["Be", 0.0449, 0.0805, 0.4027], ["Be", 0.6893, 0.6496, 0.8434], ["O", 0.7805, 0.7274, 0.3168], ["O", 0.0331, 0.9997, 0.4542], ["O", 0.9694, 0.1239, 0.6754], ["Be", 0.654, 0.0169, 0.8139], ["N", 0.7288, 0.548, 0.8166], ["Be", 0.3545, 0.3686, 0.6721], ["O", 0.3875, 0.7689, 0.8004], ["O", 0.7323, 0.338, 0.2634], ["O", 0.1656, 0.7265, 0.3178], ["N", 0.7049, 0.9158, 0.8185], ["Be", 0.7167, 0.1949, 0.4131], ["N", 0.4734, 0.8749, 0.3227], ["Be", 0.9143, 0.7407, 0.2922], ["Be", 0.4279, 0.5117, 0.8091], ["N", 0.6724, 0.5196, 0.399], ["O", 0.3896, 0.8779, 0.4333], ["Be", 0.3164, 0.7663, 0.2972], ["N", 0.9384, 0.3676, 0.509], ["Be", 0.6152, 0.8536, 0.6351], ["O", 0.216, 0.0997, 0.8305], ["O", 0.8535, 0.1446, 0.5751], ["Be", 0.1118, 0.2314, 0.6584], ["Be", 0.5106, 0.4197, 0.3974], ["Be", 0.7149, 0.0062, 0.4716], ["O", 0.1343, 0.274, 0.6], ["O", 0.349, 0.4827, 0.6417], ["Be", 0.4742, 0.3799, 0.2604], ["Be", 0.4908, 0.7689, 0.2879], ["Be", 0.1186, 0.7772, 0.5227], ["O", 0.5358, 0.1344, 0.3159], ["N", 0.0338, 0.6307, 0.5547], ["O", 0.9582, 0.7299, 0.7517], ["N", 0.2428, 0.7676, 0.6383], ["Be", 0.9755, 0.1531, 0.8267], ["Be", 0.7594, 0.4545, 0.4168], ["N", 0.0558, 0.554, 0.409], ["O", 0.5438, 0.6725, 0.28], ["Be", 0.9101, 0.8762, 0.3534], ["Be", 0.788, 0.9639, 0.76], ["Be", 0.2447, 0.106, 0.7022], ["Be", 0.9509, 0.0192, 0.4995], ["Be", 0.6054, 0.098, 0.6145], ["O", 0.5685, 0.143, 0.4205], ["O", 0.8124, 0.3506, 0.402], ["O", 0.5489, 0.6382, 0.8329], ["Be", 0.5267, 0.1689, 0.7725], ["O", 0.2182, 0.8753, 0.7857], ["Be", 0.3767, 0.1627, 0.5226], ["O", 0.9633, 0.4335, 0.311], ["Be", 0.996, 0.7366, 0.5859], ["Be", 0.7801, 0.9921, 0.5628], ["O", 0.0634, 0.8937, 0.8944], ["O", 0.2425, 0.149, 0.5413], ["O", 0.4063, 0.7367, 0.5254], ["O", 0.286, 0.0306, 0.6575], ["Be", 0.0549, 0.1202, 0.7291], ["O", 0.4462, 0.2345, 0.2587], ["O", 0.6763, 0.218, 0.5713], ["Be", 0.7646, 0.6621, 0.3739], ["N", 0.843, 0.299, 0.7191], ["O", 0.1842, 0.6722, 0.7448], ["Be", 0.2395, 0.3445, 0.4111], ["O", 0.2297, 0.7857, 0.8767], ["Be", 0.756, 0.4834, 0.2589], ["N", 0.9421, 0.6203, 0.8867], ["Be", 0.3296, 0.8383, 0.7591], ["Be", 0.0891, 0.0247, 0.8648], ["Be", 0.637, 0.3283, 0.5601], ["N", 0.5363, 0.9284, 0.6107], ["O", 0.574, 0.7223, 0.6673], ["Be", 0.4917, 0.0319, 0.4635], ["Be", 0.1818, 0.6605, 0.372], ["Be", 0.287, 0.3637, 0.7588], ["Be", 0.7587, 0.2781, 0.777], ["Be", 0.3228, 0.5869, 0.538], ["Be", 0.3592, 0.782, 0.8596], ["Be", 0.3918, 0.4608, 0.4775], ["O", 0.1876, 0.5296, 0.5707], ["N", 0.3355, 0.4363, 0.5342], ["Be", 0.0178, 0.6544, 0.4414], ["O", 0.025, 0.865, 0.3186], ["Be", 0.2772, 0.6246, 0.7773], ["Be", 0.4696, 0.8145, 0.4701], ["O", 0.0959, 0.9998, 0.7347], ["Be", 0.5904, 0.0336, 0.3185], ["Be", 0.7129, 0.6196, 0.5595], ["N", 0.7685, 0.4464, 0.6648], ["Be", 0.4707, 0.4243, 0.559], ["Be", 0.9982, 0.1645, 0.5701], ["Be", 0.1622, 0.655, 0.6839], ["Be", 0.0921, 0.6408, 0.8753], ["Be", 0.8255, 0.2973, 0.2947], ["Be", 0.6012, 0.0431, 0.7208], ["Be", 0.4657, 0.3003, 0.7361], ["Be", 0.4129, 0.0589, 0.694], ["N", 0.9122, 0.6155, 0.2617], ["Be", 0.9501, 0.4375, 0.3708], ["Be", 0.8206, 0.9114, 0.856], ["Be", 0.5608, 0.7792, 0.836], ["O", 0.4888, 0.3733, 0.6814], ["Be", 0.4322, 0.6216, 0.4104], ["N", 0.7807, 0.9345, 0.5037], ["O", 0.9635, 0.0383, 0.8623], ["O", 0.8048, 0.7741, 0.8733], ["Be", 0.1592, 0.4334, 0.8295], ["O", 0.625, 0.496, 0.2637], ["Be", 0.8708, 0.8611, 0.5951], ["O", 0.8811, 0.7749, 0.4064], ["O", 0.7487, 0.4823, 0.5602], ["H", 0.303, 0.3791, 0.3029], ["H", 0.9514, 0.6468, 0.2243], ["H", 0.2686, 0.3508, 0.2407], ["H", 0.7987, 0.0916, 0.284], ["H", 0.2209, 0.8319, 0.8431], ["H", 0.498, 0.7861, 0.925], ["H", 0.1388, 0.8806, 0.901], ["H", 0.9133, 0.5714, 0.9225]]}, "structure_after_r2scan": {"lattice_angstrom": [[11.424, 0.0, 0.0], [-5.712, 9.894, 0.0], [0.0, 0.0, 25.067]], "sites_fractional": [["W", 0.2471, 0.7224, 0.0735], ["Se", 0.9123, 0.3892, 0.0056], ["Se", 0.913, 0.3894, 0.1392], ["W", 0.4121, 0.0562, 0.0733], ["Se", 0.0814, 0.7244, 0.0074], ["Se", 0.08, 0.7232, 0.1393], ["W", 0.2454, 0.2223, 0.0728], ["Se", 0.9122, 0.8899, 0.0067], ["Se", 0.9121, 0.8894, 0.1403], ["W", 0.4116, 0.5557, 0.0729], ["Se", 0.0785, 0.2215, 0.0059], ["Se", 0.0792, 0.2235, 0.1394], ["W", 0.5792, 0.89, 0.0737], ["Se", 0.2462, 0.5568, 0.0057], ["Se", 0.2444, 0.5539, 0.1395], ["W", 0.5789, 0.3886, 0.0723], ["Se", 0.2457, 0.056, 0.0064], ["Se", 0.2457, 0.0566, 0.1401], ["W", 0.7461, 0.7234, 0.0732], ["Se", 0.4118, 0.3891, 0.0059], ["Se", 0.4132, 0.3892, 0.1389], ["W", 0.912, 0.0558, 0.0733], ["Se", 0.5794, 0.7231, 0.007], ["Se", 0.5785, 0.7222, 0.14], ["W", 0.7459, 0.2226, 0.0725], ["Se", 0.4124, 0.8899, 0.0071], ["Se", 0.4125, 0.89, 0.1404], ["W", 0.9126, 0.5559, 0.0726], ["Se", 0.5786, 0.2217, 0.0058], ["Se", 0.5798, 0.2229, 0.1391], ["W", 0.0791, 0.8906, 0.0734], ["Se", 0.7454, 0.5567, 0.0062], ["Se", 0.7451, 0.5551, 0.1386], ["W", 0.0792, 0.3894, 0.0722], ["Se", 0.7455, 0.0552, 0.0063], ["Se", 0.746, 0.0571, 0.14], ["Be", 0.0172, 0.8594, 0.4383], ["Be", 0.3941, 0.8092, 0.3782], ["Be", 0.0277, 0.307, 0.4837], ["Be", 0.8234, 0.5027, 0.8449], ["O", 0.983, 0.9947, 0.568], ["O", 0.5666, 0.5472, 0.5912], ["O", 0.0432, 0.5253, 0.6576], ["Be", 0.8647, 0.1699, 0.7195], ["N", 0.4213, 0.3657, 0.7928], ["O", 0.4909, 0.3015, 0.543], ["Be", 0.007, 0.5614, 0.289], ["O", 0.8272, 0.3718, 0.8295], ["Be", 0.6427, 0.4645, 0.6866], ["Be", 0.4961, 0.584, 0.6348], ["Be", 0.275, 0.9095, 0.4563], ["O", 0.6088, 0.3176, 0.7616], ["N", 0.213, 0.2478, 0.7073], ["N", 0.3952, 0.4631, 0.4176], ["Be", 0.1233, 0.0086, 0.5592], ["N", 0.3282, 0.3864, 0.2679], ["O", 0.4395, 0.269, 0.3812], ["Be", 0.6293, 0.6057, 0.2933], ["O", 0.9115, 0.0092, 0.3619], ["O", 0.7637, 0.9068, 0.6172], ["N", 0.3666, 0.1261, 0.7511], ["Be", 0.9212, 0.7519, 0.8883], ["O", 0.0461, 0.1948, 0.5091], ["Be", 0.5729, 0.2274, 0.2764], ["O", 0.1756, 0.2032, 0.3907], ["Be", 0.3795, 0.55, 0.2708], ["Be", 0.3788, 0.1063, 0.305], ["N", 0.1148, 0.8037, 0.4615], ["O", 0.1008, 0.5239, 0.8529], ["O", 0.9318, 0.109, 0.7685], ["Be", 0.3341, 0.2063, 0.8042], ["Be", 0.1296, 0.6211, 0.6064], ["Be", 0.7946, 0.6144, 0.7609], ["Be", 0.8752, 0.5337, 0.5262], ["N", 0.2738, 0.4816, 0.7894], ["O", 0.576, 0.1397, 0.6743], ["Be", 0.5079, 0.1831, 0.3828], ["Be", 0.22, 0.892, 0.6257], ["O", 0.6888, 0.6514, 0.4995], ["O", 0.023, 0.2923, 0.8442], ["Be", 0.1317, 0.9407, 0.3128], ["Be", 0.3963, 0.8525, 0.6522], ["O", 0.7234, 0.0117, 0.7098], ["Be", 0.2834, 0.1662, 0.374], ["N", 0.7491, 0.1108, 0.3128], ["N", 0.8579, 0.5477, 0.4633], ["Be", 0.825, 0.9822, 0.6727], ["N", 0.3041, 0.6432, 0.3874], ["Be", 0.1979, 0.2569, 0.537], ["Be", 0.9016, 0.4342, 0.6831], ["Be", 0.2139, 0.0055, 0.7801], ["Be", 0.0945, 0.7407, 0.7618], ["Be", 0.7353, 0.5848, 0.4592], ["Be", 0.1752, 0.5258, 0.4189], ["Be", 0.043, 0.4918, 0.5426], ["Be", 0.69, 0.7243, 0.6993], ["Be", 0.5896, 0.4199, 0.7972], ["O", 0.4816, 0.799, 0.8893], ["Be", 0.6708, 0.7728, 0.4814], ["Be", 0.7979, 0.5453, 0.6176], ["N", 0.2553, 0.0337, 0.3423], ["N", 0.615, 0.1047, 0.7853], ["Be", 0.956, 0.856, 0.7321], ["N", 0.8475, 0.7104, 0.6017], ["O", 0.3437, 0.6577, 0.2554], ["Be", 0.4915, 0.8761, 0.5501], ["O", 0.6896, 0.5994, 0.7179], ["Be", 0.8134, 0.2444, 0.5513], ["O", 0.4239, 0.9186, 0.7122], ["Be", 0.9607, 0.3855, 0.8448], ["Be", 0.2377, 0.4261, 0.5952], ["O", 0.5669, 0.9677, 0.4976], ["O", 0.7693, 0.093, 0.4216], ["O", 0.1288, 0.876, 0.5732], ["Be", 0.8133, 0.066, 0.3653], ["O", 0.3667, 0.0379, 0.4925], ["O", 0.823, 0.864, 0.7186], ["O", 0.1333, 0.3843, 0.4389], ["Be", 0.7063, 0.2876, 0.6868], ["O", 0.5469, 0.749, 0.4411], ["Be", 0.9168, 0.4409, 0.4546], ["Be", 0.0353, 0.075, 0.4029], ["Be", 0.6836, 0.6454, 0.8452], ["O", 0.7687, 0.7104, 0.3149], ["O", 0.0221, 0.9908, 0.4534], ["O", 0.9642, 0.1179, 0.6757], ["Be", 0.6497, 0.0116, 0.8145], ["N", 0.7241, 0.5448, 0.8178], ["Be", 0.3489, 0.3635, 0.6732], ["O", 0.3816, 0.7629, 0.802], ["O", 0.7183, 0.3179, 0.2629], ["O", 0.15, 0.6797, 0.3069], ["N", 0.7006, 0.9096, 0.819], ["Be", 0.7207, 0.1952, 0.418], ["N", 0.4552, 0.8626, 0.3175], ["Be", 0.8945, 0.7262, 0.2829], ["Be", 0.4215, 0.5057, 0.8112], ["N", 0.6703, 0.518, 0.3986], ["O", 0.3918, 0.8846, 0.4304], ["Be", 0.3009, 0.7435, 0.289], ["N", 0.9305, 0.3639, 0.5086], ["Be", 0.6104, 0.8501, 0.6355], ["O", 0.21, 0.094, 0.8311], ["O", 0.8479, 0.141, 0.5748], ["Be", 0.1055, 0.2277, 0.6588], ["Be", 0.5058, 0.4214, 0.3978], ["Be", 0.7077, 0.9967, 0.4714], ["O", 0.128, 0.2697, 0.6004], ["O", 0.3434, 0.4773, 0.6423], ["Be", 0.4597, 0.3575, 0.2605], ["Be", 0.4783, 0.7481, 0.2914], ["Be", 0.1143, 0.7721, 0.5233], ["O", 0.5258, 0.129, 0.3254], ["N", 0.027, 0.626, 0.5556], ["O", 0.953, 0.7245, 0.752], ["N", 0.2367, 0.7621, 0.6388], ["Be", 0.9689, 0.1477, 0.8275], ["Be", 0.7601, 0.4527, 0.4149], ["N", 0.0468, 0.5484, 0.4059], ["O", 0.5196, 0.6401, 0.2977], ["Be", 0.9015, 0.8723, 0.3436], ["Be", 0.7833, 0.9587, 0.7605], ["Be", 0.2392, 0.1009, 0.7025], ["Be", 0.9422, 0.0085, 0.5001], ["Be", 0.5981, 0.0936, 0.6152], ["O", 0.5776, 0.1592, 0.4294], ["O", 0.8089, 0.3457, 0.4007], ["O", 0.5424, 0.6325, 0.835], ["Be", 0.5198, 0.1629, 0.7744], ["O", 0.2128, 0.8696, 0.7867], ["Be", 0.3716, 0.1587, 0.5238], ["O", 0.9496, 0.4098, 0.3092], ["Be", 0.9902, 0.733, 0.5864], ["Be", 0.7736, 0.9881, 0.5633], ["O", 0.0585, 0.8899, 0.8962], ["O", 0.2365, 0.1444, 0.5411], ["O", 0.3965, 0.7338, 0.5236], ["O", 0.2821, 0.0267, 0.6577], ["Be", 0.049, 0.1145, 0.7294], ["O", 0.4383, 0.2138, 0.2582], ["O", 0.6689, 0.2132, 0.572], ["Be", 0.7765, 0.6599, 0.3729], ["N", 0.8367, 0.2944, 0.72], ["O", 0.1796, 0.6671, 0.7452], ["Be", 0.2333, 0.3457, 0.413], ["O", 0.226, 0.7815, 0.8787], ["Be", 0.7407, 0.4636, 0.2592], ["N", 0.9383, 0.6171, 0.8881], ["Be", 0.3247, 0.8326, 0.76], ["Be", 0.0836, 0.0197, 0.8657], ["Be", 0.6312, 0.3247, 0.5611], ["N", 0.53, 0.9238, 0.611], ["O", 0.5692, 0.7183, 0.6674], ["Be", 0.4899, 0.033, 0.4655], ["Be", 0.1702, 0.6417, 0.3644], ["Be", 0.2801, 0.3586, 0.7597], ["Be", 0.7506, 0.2768, 0.7774], ["Be", 0.3158, 0.5841, 0.5379], ["Be", 0.3552, 0.7781, 0.8612], ["Be", 0.387, 0.4603, 0.4781], ["O", 0.181, 0.5246, 0.5708], ["N", 0.3301, 0.4328, 0.5348], ["Be", 0.0133, 0.6537, 0.4384], ["O", 0.9953, 0.8741, 0.2922], ["Be", 0.27, 0.6185, 0.7788], ["Be", 0.4645, 0.8135, 0.4683], ["O", 0.091, 0.9945, 0.735], ["Be", 0.5742, 0.0195, 0.3189], ["Be", 0.707, 0.6142, 0.5603], ["N", 0.7627, 0.4413, 0.665], ["Be", 0.4645, 0.4206, 0.5594], ["Be", 0.9927, 0.161, 0.5696], ["Be", 0.1569, 0.648, 0.6844], ["Be", 0.0882, 0.6371, 0.8772], ["Be", 0.8118, 0.2776, 0.2941], ["Be", 0.5957, 0.0378, 0.7215], ["Be", 0.462, 0.2957, 0.7372], ["Be", 0.408, 0.0542, 0.6947], ["N", 0.8957, 0.5947, 0.2595], ["Be", 0.9446, 0.4262, 0.3689], ["Be", 0.8151, 0.9057, 0.8574], ["Be", 0.5551, 0.7738, 0.8362], ["O", 0.4832, 0.3677, 0.6826], ["Be", 0.4283, 0.622, 0.4094], ["N", 0.7727, 0.9259, 0.5047], ["O", 0.958, 0.0335, 0.8634], ["O", 0.7981, 0.7688, 0.8765], ["Be", 0.1526, 0.4281, 0.8311], ["O", 0.6091, 0.4755, 0.265], ["Be", 0.8639, 0.8569, 0.5945], ["O", 0.911, 0.7797, 0.3927], ["O", 0.7436, 0.4783, 0.5597], ["H", 0.2853, 0.3471, 0.3042], ["H", 0.9365, 0.6221, 0.2222], ["H", 0.2525, 0.3303, 0.2418], ["H", 0.7774, 0.0703, 0.2823], ["H", 0.2172, 0.8279, 0.8452], ["H", 0.4993, 0.7836, 0.9252], ["H", 0.1349, 0.8764, 0.9013], ["H", 0.9066, 0.566, 0.9234]]}, "definitions": "The barrier for holes is the channel's valence edge less the insulator's, and that for electrons is the insulator's conduction edge less the channel's. By our own rule, the glass's valence edge passes over one filled level for every 20 anions, which in oxides usually puts it 0.2 to 0.7 eV under the highest, and with nitrogen can put it further. Its conduction edge passes over up to as many empty levels that are spread over fewer than ten atoms.", "run_times": ["r²SCAN and HSE06 on the channel in our DFT code, 2 runs (3 to 12 atoms): 24 to 45 s each on 16 vCPUs (AMD EPYC, Intel Xeon).", "melt, quench and vibrations of the glass with PET-MAD, 6 runs (161 atoms): 1,662 to 3,516 s each on 4 vCPUs (AMD EPYC, Intel Xeon).", "r²SCAN relaxation of the glass in our DFT code, 6 runs (161 atoms): 75 to 212 s each on 16 vCPUs (AMD EPYC).", "levels of the glass in our DFT code, once with HSE06 and twice with dielectric-dependent PBE0, 6 runs (161 atoms): 147 to 275 s each on 16 vCPUs (AMD EPYC).", "melt and quench of the film with PET-MAD, 16 runs (204 atoms): 2,471 to 4,709 s each on 4 vCPUs (AMD EPYC, Intel Xeon).", "relaxation of the sheet on the film with PET-MAD and D3, 16 runs (240 atoms): 630 to 1,949 s each on 4 vCPUs (AMD EPYC, Intel Xeon).", "r²SCAN+rVV10 relaxation of the stack in our DFT code, 16 runs (240 atoms): 73 to 220 s each on 16 vCPUs (AMD EPYC, Intel Xeon)."]}